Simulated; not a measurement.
{"formula": "Ag2Cu3F8", "space_group": "C2/m", "property": "refractive index and optical absorption", "method": {"name": "r²SCAN by independent particles, moved to HSE06's gap, without excitons, local fields, phonons or spin–orbit coupling", "program": "dft", "known_error": "We have no test on magnets, and in our tests on 54 other crystals with direct gaps over 1.2 eV, it missed the refractive index measured below the gap by 3% on average."}, "notes": ["The onsets share the error of HSE06's gap. In our tests on 44 magnetic insulators of 3d metals, HSE06 missed the measured gap, mostly an edge of absorption, by 0.7 eV on average, and was usually too wide.", "Coordinates of k are in the reciprocal axes of the conventional cell.", "The remaining notes are on the crystal's structure and ground state.", "r²SCAN can choose the wrong magnetic order, or give one to a crystal that really has none."], "caution": "Some of these results are doubtful; see the notes after them.", "values": {"refractive_index_at_long_wavelengths": 1.62, "electronic_permittivity": 2.64, "refractive_index_at_589_nm": 1.65, "refractive_index_at_589_nm_by_polarisation": {"at 39° from c": 1.58, "along b": 1.68, "at 45° from a": 1.69}, "birefringence_at_long_wavelengths": 0.092, "birefringence_at_589_nm": 0.11, "abbe_number": 28, "onset_of_direct_absorption_at_1_per_μm_eV": 3.73, "onset_above_band_gap_eV": 0.19, "onset_of_direct_absorption_at_10_per_μm_eV": 4.43, "direct_absorption_at_589_nm_per_μm": 0, "efficiency_of_an_ideal_solar_cell_0.5_μm_thick_by_direct_absorption_percent": 0.4}, "structure": {"cell": {"a": 10.595, "b": 5.865, "c": 5.762, "beta": 95.92}, "sites": [["Ag", "4i", 0.2774, 0, 0.9935], ["Cu", "2a", 0, 0, 0], ["Cu", "4h", 0, 0.2513, 0.5], ["F", "4i", 0.1025, 0, 0.6411], ["F", "4i", 0.3963, 0, 0.371], ["F", "8j", 0.0987, 0.2246, 0.1708]], "relaxed_in": "r²SCAN", "starting_structure": "a calculated one from the Alexandria database"}, "ground_state": {"method": "r²SCAN", "program": "dft", "energy_above_hull_meV_per_atom": 66, "magnetic_order": "ferromagnetic", "kind_of_order_is_decided_in_this_method": false}, "notes_on_the_results": {"notes": ["Every transition is moved up by 2.83 eV, which makes the least direct gap 3.67 eV, as in HSE06. The band gap in HSE06 is 3.55 eV, and without phonons nothing is absorbed between the two.", "The transition across r²SCAN's least direct gap, at a point near k = (0.52, 0, 0.29), is forbidden or nearly so: its Kane energy 2|p|²/m is under 0.01 eV. No transition at that point up to 3.0 eV higher has a mean Kane energy of 1 eV.", "Some polarisation reaches 1 per μm at 3.71 eV, and at 3.87 eV all of them do, a spread of 0.16 eV. The first polarisation lies at 39° from a and the last along b, 90° apart.", "Up to 11 eV, the mean ε₂, smoothed by 0.1 eV, has peaks of 2.0 at 4.6 eV, 0.99 at 5.3 eV and 2.3 at 9.3 eV.", "The shift exceeds the gap that it corrects, so the strength of the absorption near the edge is uncertain. Where that absorption is strong, the index is uncertain too, even at long wavelengths. In a magnet one shift for all transitions is crude, and those within an ion's own shell, which colour many such crystals, are missing.", "The remaining notes are on the crystal's structure and ground state.", "The magnetic order is undecided, since the lowest states are too close to rank with confidence.", "The gap depends on the order: in r²SCAN and on the same k-points, another state, with opposed spins and no net moment, has a gap that is 0.10 eV wider.", "Without a U, the gap in r²SCAN of a compound with moments on an open d shell can be several times too narrow."]}, "run_times": {"this_property": ["HSE06 single point with band energies (13 atoms, 48 k-points, bands at 9 k-points, spin-polarised): 42 s on 16 vCPUs (AMD EPYC).", "r²SCAN single point with independent-particle optics (13 atoms, 256 k-points, 116 bands, k·p interpolation between the k-points, spin-polarised): 46 s on 16 vCPUs (AMD EPYC).", "r²SCAN single point with independent-particle optics (13 atoms, 256 k-points, 1 k-point for the optics, 18 empty bands, spin-polarised): 36 s on 16 vCPUs (AMD EPYC).", "Together these used 33 vCPU-minutes."]}}